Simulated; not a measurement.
{"formula": "RuP3", "space_group": "P-1", "property": "point defect", "of": {"defect": "Ru vacancy", "site": ["Ru", "2i", 0.2726, 0.0699, 0.6278]}, "method": {"name": "r²SCAN supercell at one k-point, searched from several starting structures in PBEsol, corrected for its size, and set against HSE06's band edges", "program": "VASP 6.6.1, with our DFT code for the band edges and the permittivity, and pydefect 0.10.1 for the correction", "known_error": "This sort of defect wasn't checked systematically, but donors' levels deeper than 0.1 eV were 0.4 eV from measured ones on average, and anion vacancies' 0.6 eV; formation energies were 0.5 eV off for Schottky and Frenkel pairs, nearly all in halides, and a like calculation of neutral oxygen vacancies was 0.8 eV off."}, "notes": ["This method has missed carriers that trap themselves on low-spin Co in its oxides, so it may miss one on Ru here, and a level near a band edge may in truth be deeper.", "Two or more of the vacancy's holes can bond the anions around it in many ways, and the search began from few of those. In our tests on cations' vacancies a wider one lowered some states by over 1 eV, and changed the stable charges of 25 of 38, mostly by adding a positive one low in the gap. So at the charges that hold that many holes the energy may be too high, and a stable charge or a level may be missing or wrong.", "The remaining notes are on the crystal's structure and ground state.", "The gap in r²SCAN is typically 20 to 30% too narrow, by our tests."], "caution": "Some of these results are doubtful; see the notes after them.", "values": {"host_band_gap_eV": 1.93, "stable_charges": [1, -1, -2], "further_charges_may_be_stable": true, "transition_levels": [{"charges": "+1/-1", "above_valence_band_eV": null, "below_conduction_band_eV": null}, {"charges": "-1/-2", "above_valence_band_eV": 1.53, "below_conduction_band_eV": 0.4}], "formation_energy_with_fermi_level_at_valence_band_top_eV": {"+1": null, "-1": 4.44, "-2": 5.97, "-3": 8.09, "-4": 10.51}, "formation_energy_with_fermi_level_in_mid_gap_eV": 3.48, "growth_for_these_energies": {"favours_the_defect": "most", "chemical_potentials_from_elements_at_0_K_eV": {"Ru": -1.75}, "in_equilibrium_with": ["solid RuP₄ from the Materials Project"]}, "opposite_growth": {"chemical_potentials_from_elements_at_0_K_eV": {"Ru": -1.36}, "in_equilibrium_with": ["solid RuP₂ from the Materials Project"], "adds_to_formation_energy_eV": 0.38}, "unpaired_electrons": {"+1": 1, "-1": 1, "-2": 0}}, "structure": {"cell": {"a": 5.895, "b": 5.953, "c": 8.118, "alpha": 68.66, "beta": 70.26, "gamma": 72.78}, "sites": [["Ru", "2i", 0.2232, 0.3664, 0.0437], ["Ru", "2i", 0.2726, 0.0699, 0.6278], ["P", "2i", 0.1604, 0.7815, 0.3424], ["P", "2i", 0.1774, 0.6619, 0.7658], ["P", "2i", 0.1825, 0.0519, 0.9409], ["P", "2i", 0.3068, 0.4713, 0.5521], ["P", "2i", 0.3297, 0.0814, 0.3195], ["P", "2i", 0.3476, 0.6832, 0.0855]], "relaxed_in": "r²SCAN", "starting_structure": "a calculated one from the Materials Project"}, "ground_state": {"method": "r²SCAN", "program": "our DFT code", "energy_above_hull_meV_per_atom": 0, "magnetic_order": "none"}, "notes_on_the_results": {"notes": ["Charges from +2 to −4 were calculated, in a supercell of 64 atoms whose images lie 9.5 Å apart. There, at one mean-value k-point, away from Γ, VASP relaxed 23 defect structures with PBEsol, and then, with r²SCAN, the best at each charge that the defect held. A relaxation stops, often at its first step in the second functional, once it is predicted to gain under 4 meV more in the first or 8 meV in the second, and that gain is counted. One that runs out of steps may have up to 50 meV left. The size correction (after Kumagai and Oba) uses a static permittivity of 20 to 21 by axis. Of two sites it is on the one that is lowest at a charge of 0, by 0.16 eV in PBEsol. Its other charges were started only there, and on another site its levels may differ.", "Aligned by the mean electrostatic potential, HSE06's valence-band top lies 0.57 eV below r²SCAN's, and its conduction-band bottom 0.18 eV above r²SCAN's, whose gap is 1.17 eV with the supercell's settings. Unless it is said below, a deep level stays put while those edges move, so its depth changes by that edge's shift.", "At a charge of −1, with one unpaired electron and 55% of the atoms' spin on one P and one Ru, its 6 nearest P (at first 2.29 to 2.42 Å away) move by under 0.05 Å on average. At a charge of +1, with one unpaired electron and 59% of the atoms' spin on one P and two Ru, its 6 nearest P (at first 2.29 to 2.42 Å away) move by up to 0.2 Å outwards and 0.1 Å inwards. At a charge of −2, its 6 nearest P (at first 2.29 to 2.42 Å away) move about 0.05 Å inwards.", "The following capture's numbers are only for information, and aren't settled, since the energy of one of its two charges isn't. At a charge of +1 the defect can capture an electron from the conduction-band bottom, which frees 1.00 eV. The atoms then move, by 1.3 amu^½ Å in mass-weighted distance, and give 0.19 eV to phonons, so the emission peaks at 0.80 eV. Of that relaxation, 0.02 eV is the correction for the cell's size, mostly for the ions' polarisation beyond it. The motion and its forces are only those within the cell. By the forces that set off that motion, the phonons' mean energy is 35 meV, and so the Huang–Rhys factor is 5.5. That makes the band 0.19 eV wide at half its height in the cold, and 0.25 eV at 300 K. The two states' parabolas cross 0.84 eV up, which is the classical barrier to capture without light. Any error in HSE06's gap passes into these energies. This capture is at the level (+1/0), 0.93 eV above the valence-band top and 1.00 eV below the conduction-band bottom. That isn't among the levels above, since the state at a charge of 0 misses being stable by 0.09 eV where it comes nearest. In that state, with two unpaired electrons and 51% of the atoms' spin on two P and two Ru, its 6 nearest P (at first 2.29 to 2.42 Å away) move by up to 0.2 Å outwards and 0.1 Å inwards.", "These numbers aren't settled, and are only for information. With the Fermi level at the valence-band top, the formation energy came out at 3.59 eV at a charge of +2, 2.75 eV at +1 and 3.68 eV at 0. Counted from the valence-band top, the runs put the level (+1/−1) at 0.84 eV.", "The energy at a charge of +1 and the levels beside it aren't settled, since they turn on whether one of its orbitals shifts with a band edge from r²SCAN to HSE06. At a charge of −3 and −4, where it isn't stable, the last carriers may be the band's own, which only so small a cell holds near the defect. The size correction reaches 2.2 eV, so the energy at a charge of −4 is less sure. Each charge's spin was chosen at a k-point that splits degenerate levels, and in PBEsol unless another came close there, so a higher one may be the true one."]}, "run_times": {"this_property": ["Our DFT code, r²SCAN single point (16 atoms, 48 k-points): 12 s on 4 vCPUs (AMD EPYC).", "Our DFT code, HSE06 single point with band energies (16 atoms, 75 k-points, bands at 5 k-points): 6.0 min on 16 vCPUs (AMD EPYC).", "Our DFT code, r²SCAN single point with band energies (16 atoms, 75 k-points, bands at 4 k-points): 7 s on 16 vCPUs (AMD EPYC).", "Our DFT code, r²SCAN DFPT Γ-point phonons, permittivity and Born charges with their ground state (16 atoms, 112 k-points, further k-points of its own for the field's response): 2.4 min on 16 vCPUs (AMD EPYC).", "pydefect, finite-size charge corrections, 25 runs: 2 to 4 s each on 4 vCPUs, summing to 64 s.", "Its runs, timed or not, include those on the perfect crystal, and any on an element, but not those behind its hull of competing phases."]}}